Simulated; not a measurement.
{"material": "Pb(001) on LaAlO₃(11−20) (rhombohedral perovskite structure)", "family": "metal films on oxides and halides", "design": {"metal": "Pb(001)", "substrate": "LaAlO3(11-20)"}, "interface": "Pb(001) on LaAlO₃(11−20) (rhombohedral perovskite structure)", "metal_structure": "fcc", "model": "A clean film on a clean face, at 0 K. It is strained to a common cell with at least six of its atoms to a layer, and never to a smaller one or a multiple of that, even where the two lattices match, so it usually meets the face at many different sites. The work of adhesion is the work to part them, or twice the metal's surface energy if that is less. The contact angle follows from it by the Young–Dupré equation.", "method": "r²SCAN+rVV10 with PAW at 450 eV, in the DFT code. The learned potential PET-MAD searched for the face's reconstruction and the film's placing, and DFT relaxed the lowest that it found, with the ceramic's lower half held and the film's outer layers rigid. There is no dipole correction. Each material's crystal and surface energy, and an insulator's band edges, were calculated once beforehand, and aren't among this design's timed runs.", "check_against_measurements": {"summary": "The work of adhesion was compared with published wetting, mostly read at second hand (Harding 1970, Ogino 1973, Li 1992, Gladkikh 2015, and others). Nearly all is of liquid drops, whose works were divided by 0.78, the median ratio of the liquids' measured tensions to the calculated surface energies. On 46 pairs, changes were 0.73 J/m² off, against 0.84 for predicting none, but changes of substrate alone were no better than predicting none, and Fe, Co and Ni on silica came out about 1 J/m² too low. So the least change is supported only for a change of metal. A single contact angle, fitted to all pairs, does better, at 0.60. Pairs that reacted in the laboratory were left out, though some are allowed here, such as Ti on MgO. The angle was not scored, and the height and the barrier are unchecked. Three pairs that were found later, on Y₂O₃ and BaTiO₃, were missed by 0.4 to 0.6 J/m², and leave those figures nearly as they are. Only 16 of the listed crystals were compared, so the rest are unchecked, as are films of Sb, Bi and compounds.", "properties": {"work of adhesion": {"bar": "missed, with an error in a change of 0.73 J/m² where at most 0.45 was allowed, and 73% of signs right where 80% were needed", "least_change_taken_as_resolved": "0.8 J/m²"}}, "failed": {"a work of adhesion's change between two substrates": "an error in a change of 0.68 J/m², against a bar of 0.45 and 0.60 for predicting no change"}}, "work_of_adhesion_J_per_m2": 0.48, "work_to_part_J_per_m2": 0.48, "work_to_part_before_sides_relax_J_per_m2": 0.55, "work_to_part_by_PET_MAD_J_per_m2": 0.27, "given_back_as_sides_relax_J_per_m2": {"film": 0.04, "ceramic": 0.03}, "contact_angle_degrees": 88, "metal_surface_energy_J_per_m2": 0.47, "ceramic_surface_energy_mean_of_both_faces_J_per_m2": 1.86, "first_layer_above_highest_ceramic_atom_angstrom": 2.43, "first_layer_to_nearest_ceramic_atom": {"Pb–O": {"least_angstrom": 2.57, "mean_angstrom": 3.05, "film_atoms": 10, "film_atoms_near_the_least": 3, "near_means_within_angstrom": 0.35}, "Pb–La": {"least_angstrom": 3.67, "mean_angstrom": 3.92, "film_atoms": 10, "film_atoms_near_the_least": 6, "near_means_within_angstrom": 0.35}, "Pb–Al": {"least_angstrom": 3.52, "mean_angstrom": 4.03, "film_atoms": 10, "film_atoms_near_the_least": 4, "near_means_within_angstrom": 0.35}}, "in_the_top_angstrom_of_a_cell_of_the_bare_face": "3 O and 2 La", "area_angstrom2": 121.3, "film_principal_strains": [0.0233, -0.0344], "angle_as_laid_between_film_shortest_in_plane_bond_and_face_shortest_repeat_degrees": 25.2, "k_mesh": [4, 2, 1], "electron_barrier_with_HSE06_edges_eV": 1.56, "ceramic_HSE06_gap_on_its_mesh_eV": 5.29, "barrier_range_over_the_middle_atoms_eV": 0.3, "barrier_definition": "The bulk's HSE06 conduction edge, lined up on the electrostatic potential at the slab's middle atoms, less the slab's r²SCAN+rVV10 Fermi level. The range is the span of those atoms' line-ups. That span is between single sites of a thin, relaxed slab, and isn't the mean's error. In 173 test designs the innermost atoms alone moved the mean by at most about 0.25 eV.", "bulk_HSE06_and_r2SCAN_edges_seconds_on_16_CPUs": 36, "crystals": ["LaAlO₃ is indexed in R-3c, with a = 5.353 Å, c = 13.077 Å, as DFT relaxed it. It started from the Crystallography Open Database's entry 1521190, which PET-MAD relaxed first."], "structure_relaxed_by_PET_MAD": {"cell_angstrom": [[-7.564, 0.0, 0.0], [0.041, -16.031, 0.0], [0.0, 0.0, 31.292]], "elements": ["O", "O", "O", "O", "O", "O", "O", "O", "O", "La", "La", "La", "La", "La", "La", "Al", "Al", "Al", "Al", "Al", "Al", "O", "O", "O", "O", "O", "O", "O", "O", "O", "O", "O", "O", "O", "O", "O", "O", "O", "O", "La", "La", "La", "La", "La", "La", "Al", "Al", "Al", "Al", "Al", "Al", "O", "O", "O", "O", "O", "O", "O", "O", "O", "O", "O", "O", "O", "O", "O", "O", "O", "O", "La", "La", "La", "La", "La", "La", "Al", "Al", "Al", "Al", "Al", "Al", "O", "O", "O", "O", "O", "O", "O", "O", "O", "O", "O", "O", "O", "O", "O", "O", "O", "O", "La", "La", "La", "La", "La", "La", "Al", "Al", "Al", "Al", "Al", "Al", "O", "O", "O", "O", "O", "O", "O", "O", "O", "Pb", "Pb", "Pb", "Pb", "Pb", "Pb", "Pb", "Pb", "Pb", "Pb", "Pb", "Pb", "Pb", "Pb", "Pb", "Pb", "Pb", "Pb", "Pb", "Pb", "Pb", "Pb", "Pb", "Pb", "Pb", "Pb", "Pb", "Pb", "Pb", "Pb", "Pb", "Pb", "Pb", "Pb", "Pb", "Pb", "Pb", "Pb", "Pb", "Pb"], "positions_angstrom": [[-3.779, -9.016, 5.5], [-3.793, -3.673, 5.5], [-3.766, -14.36, 5.5], [-7.526, -7.019, 5.5], [-7.539, -1.675, 5.5], [-7.512, -12.362, 5.5], [-1.878, -5.346, 6.412], [-1.891, -0.002, 6.412], [-1.864, -10.689, 6.412], [-1.871, -8.017, 6.418], [-1.884, -2.674, 6.418], [-1.857, -13.361, 6.418], [-5.652, -8.018, 6.457], [-5.666, -2.674, 6.457], [-5.639, -13.361, 6.457], [0.009, -10.907, 6.594], [-0.005, -5.563, 6.594], [-0.018, -0.22, 6.594], [-3.737, -10.471, 6.594], [-3.751, -5.128, 6.594], [-3.724, -15.815, 6.594], [-5.646, -10.688, 6.539], [-5.66, -5.345, 6.539], [-5.673, -0.001, 6.539], [-3.713, -6.776, 7.615], [-3.727, -1.433, 7.615], [-3.7, -12.12, 7.615], [-0.029, -9.258, 7.616], [-0.043, -3.914, 7.616], [-0.016, -14.601, 7.616], [-0.05, -6.543, 8.091], [-0.064, -1.2, 8.091], [-0.037, -11.887, 8.091], [-3.692, -9.49, 8.091], [-3.705, -4.147, 8.091], [-3.678, -14.834, 8.091], [-5.653, -8.016, 9.063], [-5.666, -2.672, 9.063], [-5.639, -13.36, 9.063], [-5.646, -10.688, 9.209], [-5.66, -5.345, 9.209], [-5.673, -0.001, 9.209], [-1.864, -10.688, 9.22], [-1.877, -5.345, 9.22], [-1.891, -0.001, 9.22], [-3.774, -8.01, 9.187], [-3.788, -2.667, 9.187], [-3.761, -13.354, 9.187], [-7.531, -8.022, 9.187], [-7.544, -2.679, 9.187], [-7.517, -13.366, 9.187], [-1.871, -8.016, 9.292], [-1.884, -2.672, 9.292], [-1.857, -13.359, 9.292], [-7.434, -9.426, 10.464], [-7.448, -4.082, 10.464], [-7.42, -14.769, 10.464], [-3.871, -6.605, 10.464], [-3.884, -1.261, 10.464], [-3.857, -11.948, 10.464], [-7.441, -6.754, 10.614], [-7.454, -1.411, 10.614], [-7.427, -12.098, 10.614], [-3.864, -9.277, 10.614], [-3.878, -3.933, 10.614], [-3.85, -14.62, 10.614], [-1.877, -5.348, 11.801], [-1.892, -0.003, 11.804], [-1.865, -10.69, 11.799], [-1.87, -8.015, 11.828], [-1.885, -2.671, 11.833], [-1.861, -13.361, 11.832], [-5.655, -8.013, 11.838], [-5.669, -2.668, 11.847], [-5.641, -13.364, 11.842], [-7.528, -10.688, 11.885], [-7.54, -5.338, 11.885], [-7.552, -0.001, 11.894], [-3.764, -10.694, 11.881], [-3.778, -5.344, 11.89], [-3.753, -16.037, 11.891], [-5.645, -10.688, 12.017], [-5.66, -5.348, 12.027], [-5.673, -0.002, 12.034], [-3.695, -6.813, 13.008], [-3.707, -1.478, 13.005], [-3.688, -12.168, 12.997], [-0.044, -9.225, 13.009], [-0.061, -3.866, 12.997], [-0.038, -14.566, 13.012], [-3.703, -9.479, 13.478], [-3.717, -4.136, 13.488], [-3.69, -14.826, 13.502], [-0.036, -6.564, 13.483], [-0.049, -1.212, 13.499], [-0.021, -11.904, 13.472], [-5.65, -8.023, 14.515], [-5.664, -2.679, 14.51], [-5.644, -13.361, 14.507], [-5.639, -10.7, 14.576], [-5.665, -5.335, 14.614], [-5.672, -0.009, 14.646], [-1.876, -10.699, 14.674], [-1.859, -5.342, 14.668], [-1.899, -0.002, 14.67], [-3.743, -7.854, 14.457], [-3.76, -2.503, 14.476], [-3.736, -13.185, 14.482], [0.003, -8.189, 14.467], [-0.005, -2.854, 14.486], [0.02, -13.526, 14.463], [-1.871, -8.031, 14.654], [-1.883, -2.684, 14.664], [-1.856, -13.338, 14.652], [-7.499, -9.606, 15.634], [-7.524, -4.313, 15.586], [-7.519, -14.917, 15.654], [-3.794, -6.456, 15.644], [-3.793, -1.08, 15.621], [-3.792, -11.73, 15.591], [-9.901, -18.62, 17.977], [-6.876, -17.128, 18.083], [-11.399, -15.285, 18.022], [-8.319, -21.936, 18.228], [-12.89, -20.165, 18.176], [-9.869, -26.573, 18.347], [-6.871, -25.104, 17.965], [-11.394, -23.298, 17.962], [-8.261, -29.868, 17.876], [-12.864, -28.194, 18.1], [-12.108, -17.776, 20.446], [-9.13, -16.189, 20.345], [-6.158, -14.592, 20.44], [-10.635, -20.998, 20.529], [-7.614, -19.426, 20.488], [-12.136, -25.829, 20.603], [-9.102, -24.22, 20.603], [-6.076, -22.615, 20.559], [-10.631, -29.018, 20.518], [-7.582, -27.444, 20.591], [-9.883, -18.606, 23.316], [-6.862, -17.003, 23.316], [-11.404, -15.4, 23.316], [-8.362, -21.812, 23.316], [-12.905, -20.209, 23.316], [-9.863, -26.621, 23.316], [-6.842, -25.018, 23.316], [-11.384, -23.415, 23.316], [-8.342, -29.827, 23.316], [-12.884, -28.224, 23.316], [-12.154, -17.804, 25.792], [-9.133, -16.201, 25.792], [-6.112, -14.598, 25.792], [-10.634, -21.011, 25.792], [-7.612, -19.408, 25.792], [-12.134, -25.82, 25.792], [-9.113, -24.217, 25.792], [-6.091, -22.614, 25.792], [-10.613, -29.026, 25.792], [-7.592, -27.423, 25.792]]}, "structure_relaxed_by_DFT": {"cell_angstrom": [[-7.564, 0.0, 0.0], [0.041, -16.031, 0.0], [0.0, 0.0, 31.292]], "elements": ["O", "O", "O", "O", "O", "O", "O", "O", "O", "La", "La", "La", "La", "La", "La", "Al", "Al", "Al", "Al", "Al", "Al", "O", "O", "O", "O", "O", "O", "O", "O", "O", "O", "O", "O", "O", "O", "O", "O", "O", "O", "La", "La", "La", "La", "La", "La", "Al", "Al", "Al", "Al", "Al", "Al", "O", "O", "O", "O", "O", "O", "O", "O", "O", "O", "O", "O", "O", "O", "O", "O", "O", "O", "La", "La", "La", "La", "La", "La", "Al", "Al", "Al", "Al", "Al", "Al", "O", "O", "O", "O", "O", "O", "O", "O", "O", "O", "O", "O", "O", "O", "O", "O", "O", "O", "La", "La", "La", "La", "La", "La", "Al", "Al", "Al", "Al", "Al", "Al", "O", "O", "O", "O", "O", "O", "O", "O", "O", "Pb", "Pb", "Pb", "Pb", "Pb", "Pb", "Pb", "Pb", "Pb", "Pb", "Pb", "Pb", "Pb", "Pb", "Pb", "Pb", "Pb", "Pb", "Pb", "Pb", "Pb", "Pb", "Pb", "Pb", "Pb", "Pb", "Pb", "Pb", "Pb", "Pb", "Pb", "Pb", "Pb", "Pb", "Pb", "Pb", "Pb", "Pb", "Pb", "Pb"], "positions_angstrom": [[-3.779, -9.016, 5.5], [-3.793, -3.673, 5.5], [-3.766, -14.36, 5.5], [-7.526, -7.019, 5.5], [-7.539, -1.675, 5.5], [-7.512, -12.362, 5.5], [-1.878, -5.346, 6.412], [-1.891, -0.002, 6.412], [-1.864, -10.689, 6.412], [-1.871, -8.017, 6.418], [-1.884, -2.674, 6.418], [-1.857, -13.361, 6.418], [-5.652, -8.018, 6.457], [-5.666, -2.674, 6.457], [-5.639, -13.361, 6.457], [0.009, -10.907, 6.594], [-0.005, -5.563, 6.594], [-0.018, -0.22, 6.594], [-3.737, -10.471, 6.594], [-3.751, -5.128, 6.594], [-3.724, -15.815, 6.594], [-5.646, -10.688, 6.539], [-5.66, -5.345, 6.539], [-5.673, -0.001, 6.539], [-3.713, -6.776, 7.615], [-3.727, -1.433, 7.615], [-3.7, -12.12, 7.615], [-0.029, -9.258, 7.616], [-0.043, -3.914, 7.616], [-0.016, -14.601, 7.616], [-0.05, -6.543, 8.091], [-0.064, -1.2, 8.091], [-0.037, -11.887, 8.091], [-3.692, -9.49, 8.091], [-3.705, -4.147, 8.091], [-3.678, -14.834, 8.091], [-5.653, -8.016, 9.063], [-5.666, -2.672, 9.063], [-5.639, -13.36, 9.063], [-5.646, -10.688, 9.209], [-5.66, -5.345, 9.209], [-5.673, -0.001, 9.209], [-1.864, -10.688, 9.22], [-1.877, -5.345, 9.22], [-1.891, -0.001, 9.22], [-3.774, -8.01, 9.187], [-3.788, -2.667, 9.187], [-3.761, -13.354, 9.187], [-7.531, -8.022, 9.187], [-7.544, -2.679, 9.187], [-7.517, -13.366, 9.187], [-1.871, -8.016, 9.292], [-1.884, -2.672, 9.292], [-1.857, -13.359, 9.292], [-7.434, -9.426, 10.464], [-7.448, -4.082, 10.464], [-7.42, -14.769, 10.464], [-3.871, -6.605, 10.464], [-3.884, -1.261, 10.464], [-3.857, -11.948, 10.464], [-7.441, -6.754, 10.614], [-7.454, -1.411, 10.614], [-7.427, -12.098, 10.614], [-3.864, -9.277, 10.614], [-3.878, -3.933, 10.614], [-3.85, -14.62, 10.614], [-1.877, -5.345, 11.78], [-1.89, 0.0, 11.782], [-1.864, -10.688, 11.782], [-1.87, -8.014, 11.858], [-1.883, -2.671, 11.861], [-1.86, -13.364, 11.862], [-5.653, -8.014, 11.862], [-5.667, -2.669, 11.868], [-5.638, -13.367, 11.866], [-7.526, -10.69, 11.893], [-7.54, -5.341, 11.894], [-7.551, -0.003, 11.903], [-3.765, -10.69, 11.89], [-3.78, -5.34, 11.897], [-3.753, -16.032, 11.901], [-5.645, -10.685, 12.014], [-5.66, -5.347, 12.019], [-5.672, 0.001, 12.026], [-3.697, -6.818, 12.998], [-3.708, -1.485, 12.991], [-3.689, -12.174, 12.986], [-0.043, -9.213, 12.997], [-0.057, -3.856, 12.985], [-0.032, -14.557, 13.003], [-3.704, -9.469, 13.463], [-3.718, -4.134, 13.474], [-3.685, -14.82, 13.479], [-0.043, -6.563, 13.47], [-0.052, -1.21, 13.484], [-0.02, -11.903, 13.467], [-5.653, -8.016, 14.501], [-5.664, -2.675, 14.486], [-5.64, -13.362, 14.494], [-5.637, -10.693, 14.606], [-5.67, -5.342, 14.63], [-5.67, -0.0, 14.67], [-1.87, -10.691, 14.684], [-1.872, -5.338, 14.694], [-1.897, -0.006, 14.699], [-3.743, -7.838, 14.464], [-3.765, -2.496, 14.472], [-3.732, -13.176, 14.485], [-0.0, -8.196, 14.47], [-0.005, -2.855, 14.482], [0.02, -13.533, 14.468], [-1.872, -8.024, 14.63], [-1.885, -2.681, 14.627], [-1.856, -13.342, 14.625], [-7.5, -9.62, 15.614], [-7.527, -4.31, 15.569], [-7.524, -14.931, 15.64], [-3.796, -6.432, 15.628], [-3.793, -1.073, 15.598], [-3.783, -11.716, 15.572], [-9.841, -18.728, 17.927], [-6.888, -17.192, 18.024], [-11.454, -15.159, 18.014], [-8.28, -21.965, 18.19], [-12.795, -20.169, 18.127], [-9.894, -26.544, 18.313], [-6.847, -25.024, 18.034], [-11.369, -23.436, 18.012], [-8.353, -29.739, 17.878], [-12.966, -28.2, 18.13], [-12.091, -17.797, 20.288], [-9.154, -16.164, 20.164], [-6.209, -14.556, 20.326], [-10.621, -21.028, 20.451], [-7.58, -19.44, 20.374], [-12.126, -25.805, 20.592], [-9.085, -24.219, 20.575], [-6.059, -22.636, 20.522], [-10.666, -28.994, 20.463], [-7.587, -27.416, 20.556], [-9.883, -18.604, 23.133], [-6.862, -17.001, 23.133], [-11.404, -15.398, 23.133], [-8.362, -21.811, 23.133], [-12.904, -20.208, 23.133], [-9.863, -26.62, 23.133], [-6.841, -25.017, 23.133], [-11.384, -23.414, 23.133], [-8.342, -29.826, 23.133], [-12.884, -28.223, 23.133], [-12.154, -17.803, 25.61], [-9.133, -16.2, 25.61], [-6.111, -14.597, 25.61], [-10.633, -21.009, 25.61], [-7.612, -19.406, 25.61], [-12.134, -25.818, 25.61], [-9.112, -24.215, 25.61], [-6.091, -22.612, 25.61], [-10.613, -29.024, 25.61], [-7.591, -27.421, 25.61]]}, "run_times": ["search of a film's placings with PET-MAD (160 atoms): 121 s on 16 vCPUs (AMD EPYC).", "r²SCAN+rVV10 relaxation of a slab, 5 runs (40 to 160 atoms): 59 to 432 s each on 16 vCPUs (AMD EPYC, Intel Xeon).", "r²SCAN+rVV10 levels of a slab (160 atoms): 150 s on 16 vCPUs (AMD EPYC)."]}